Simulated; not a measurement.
{"formula": "ScGe3", "space_group": "Pm-3m", "property": "relaxed structure and formation energy", "method": {"name": "r²SCAN", "program": "dft", "known_error": "On alloys and other crystals with few anions or none in our tests, it missed measured formation enthalpies by 0.05 eV per atom and volumes by 1.5% on average. Its competing phases and elements may have used any of our builds. Put on one zero, their energies agreed within 0.13 meV per atom in nine of ten, but about one magnetic run in fifty ended in another state."}, "notes": ["A learned potential took the relaxation's first steps, and DFT finished it. No distortion of lower symmetry was looked for, except any that an order of spins or orbitals brings, so the crystal may be unstable against one.", "The hull is built from a list of measured and predicted phases of these elements, in the same method. Most of those were relaxed by a learned potential and then loosely by DFT, which in a few left the potential's cell as it was.", "In our tests the cohesive energies of 22 transition metals missed by 0.4 eV per atom on average, and a compound carries its elements' errors in proportion.", "The states at the Fermi level are averaged over about 0.1 eV.", "The formation energy is relative to hcp Sc (ferromagnetic in r²SCAN, unlike the real metal; the moments lower that metal by about 40 meV per Sc atom) and diamond Ge."], "structure": {"cell": {"a": 4.164}, "sites": [["Sc", "1a", 0, 0, 0], ["Ge", "3c", 0, 0.5, 0.5]], "relaxed_in": "r²SCAN", "before_relaxation": {"source": "a calculated one from the Alexandria database", "space_group": "Pm-3m", "cell": {"a": 4.197}, "sites": [["Sc", "1a", 0, 0, 0], ["Ge", "3c", 0, 0.5, 0.5]]}}, "values": {"formation_energy_eV_per_atom": -0.22, "energy_above_hull_meV_per_atom": 227, "cohesive_energy_eV_per_atom": 4.14, "band_gap_eV": 0.0, "states_at_fermi_level_per_eV_per_atom": 0.55, "unenhanced_sommerfeld_coefficient_mJ_per_K2_per_mol_of_atoms": 1.29, "density_g_per_cm3": 6.05, "volume_Å3_per_atom": 18.05, "magnetic_order": "none", "dimensions_of_bonding": 3, "is_polar": false, "nearest_neighbours_Å": {"Sc–Ge": 2.94}, "neighbours": {"Sc": "12 Ge at 2.94 Å [cuboctahedron]", "Ge": "4 Sc at 2.94 Å and 8 Ge at 2.94 Å [cuboctahedron]"}, "lowest_mixture_of_other_formulas": [{"formula": "ScGe", "space_group": "Cmcm", "share_of_atoms": 0.5, "formation_energy_eV_per_atom": -0.895, "structure_is_from": "the Materials Project"}, {"formula": "Ge", "share_of_atoms": 0.5}], "energy_above_that_mixture_meV_per_atom": 227}, "notes_on_the_results": {"notes": ["Another structure of this formula, one built by analogy with a form of YGe₃, in space group Cmcm, lies 164 meV per atom below the crystal. That structure has a formation energy of −0.384 eV per atom and 18.5 Å³ per atom, and is listed with 8 atoms in its primitive cell. On its own mesh of k-points, that structure's gap is zero in r²SCAN.", "No lower state came from starting with parallel or opposed spins."]}, "run_times": {"relaxation_and_ground_state": ["The learned potential PET-MAD, first guess at the structure, which DFT may not use (4 atoms): 16 s on 4 vCPUs (AMD EPYC).", "r²SCAN single point, 8 runs: from 4 s (4 atoms, 500 k-points, light settings) to 10 s (8 atoms, 250 k-points, spin-polarised, light settings) on 4 vCPUs, summing to 53 s.", "r²SCAN relaxation, 2 runs (4 atoms, 4 steps): 7 s (500 k-points) and 16 s (2,916 k-points) on 4 vCPUs (AMD EPYC).", "r²SCAN single point with band energies (4 atoms, 686 k-points, bands at 118 k-points): 10 s on 4 vCPUs (AMD EPYC).", "Together these used 6.8 vCPU-minutes."]}}